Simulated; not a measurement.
{"formula": "Ba2SrTi2O7", "space_group": "I4/mmm", "property": "Seebeck coefficient against doping and temperature", "of": {"carriers": "electrons"}, "method": {"name": "Boltzmann equation at a constant relaxation time, on HSE06's bands with spin–orbit coupling, as our own script fitted them to its levels and r²SCAN's", "program": "The DFT code and BoltzTraP2 26.3.1", "known_error": "In our only tests with gaps over 1 eV in r²SCAN, on three oxides and TiCoSb, whose gaps reach 2.2 eV, it fell short of all 14 measured coefficients, typically by a third. Our checks add no k-points between the lines that a note describes, so a value can occasionally be off by several times what they show, above all where many bands cross near an edge, as in a supercell."}, "notes": ["Each mass is that of one parabolic band with as many electrons and the same conductivity or Seebeck coefficient.", "While one sign of carrier conducts, the coefficient depends on how the relaxation time changes with energy, and not on its length. The second set of values has scattering in proportion to the density of states, which in doped crystals missed measurements by more, nearly always falling short, and sometimes had the wrong sign.", "The highest power factor is sought among the dopings of 10¹⁷ to 10²¹ per cm³ that give the coefficient the carriers' own sign, and leave the Fermi level within 0.5 eV of the gap.", "Doping only moves the Fermi level in the static crystal's bands, which is crude at 10²¹ per cm³. Phonon drag and polarons are left out, and whether the crystal can be so doped or so heated isn't calculated.", "The remaining notes are on the crystal's structure and ground state.", "The gap in r²SCAN is typically 20 to 30% too narrow, by our tests."], "caution": "Some of these results are doubtful; see the notes after them.", "structure": {"cell": {"a": 3.965, "c": 21.178}, "sites": [["Ba", "4e", 0, 0, 0.1826], ["Sr", "2a", 0, 0, 0], ["Ti", "4e", 0, 0, 0.4075], ["O", "2b", 0, 0, 0.5], ["O", "4e", 0, 0, 0.3149], ["O", "8g", 0, 0.5, 0.0908]], "relaxed_in": "r²SCAN", "starting_structure": "a calculated one, made by putting other elements into a structure from the Materials Project or the Crystallography Open Database and relaxing it with the learned potential PET-OMat"}, "values": {"net_doping_per_cm3": [1e+18, 1e+19, 1e+20, 1e+21], "seebeck_coefficient_microvolt_per_K": {"300 K": [-508, -311, -131, -25], "600 K": [-594, -396, -206, -51], "900 K": [-641, -443, -248, -77]}, "seebeck_coefficient_with_scattering_by_density_of_states_microvolt_per_K": {"300 K": [-484, -285, -90, -20], "600 K": [-555, -357, -168, -36], "900 K": [-604, -406, -214, -47]}, "seebeck_coefficient_by_axis_microvolt_per_K": {"a": {"300 K": [-508, -311, -131, -25], "600 K": [-594, -396, -206, -50], "900 K": [-641, -443, -248, -76]}, "c": {"300 K": [null, null, null, null], "600 K": [null, null, null, null], "900 K": [null, null, null, null]}}, "conductivity_over_relaxation_time_1e18_per_ohm_m_s": {"300 K": [0.043, 0.43, 4.2, 36], "600 K": [0.041, 0.41, 4.1, 35], "900 K": [0.04, 0.39, 3.9, 34]}, "conductivity_over_relaxation_time_by_axis_1e18_per_ohm_m_s": {"a": {"300 K": [0.065, 0.64, 6.3, 54], "600 K": [0.062, 0.62, 6.1, 53], "900 K": [0.059, 0.59, 5.8, 51]}, "c": {"300 K": [null, null, null, null], "600 K": [null, null, null, null], "900 K": [null, null, null, null]}}, "fermi_level_above_the_conduction_band_bottom_eV": {"300 K": [-0.1, -0.04, 0.05, 0.31], "600 K": [-0.24, -0.12, 0.02, 0.31], "900 K": [-0.4, -0.22, -0.03, 0.3]}, "conductivity_mass_in_electron_masses": {"300 K": [0.65, 0.66, 0.67, 0.78], "600 K": [0.68, 0.68, 0.7, 0.8], "900 K": [0.71, 0.71, 0.72, 0.83]}, "seebeck_mass_in_electron_masses": {"300 K": [1.1, 1.1, 1.1, 0.84], "600 K": [1.1, 1.1, 1.1, 0.85], "900 K": [1.0, 1.0, 1.0, 0.89]}, "highest_power_factor_over_relaxation_time_1e10_W_per_m_K2_s": {"300 K": 7.3, "600 K": 19, "900 K": 29}, "doping_at_that_power_factor_per_cm3": {"300 K": 2e+20, "600 K": 2e+20, "900 K": 3e+20}, "seebeck_coefficient_at_that_power_factor_microvolt_per_K": {"300 K": -104, "600 K": -151, "900 K": -162}, "gap_of_these_bands_eV": 3.45}, "ground_state": {"method": "r²SCAN", "program": "dft", "energy_above_hull_meV_per_atom": 10, "magnetic_order": "none"}, "notes_on_the_results": {"notes": ["The bands are r²SCAN's, corrected by a fit to HSE06's own levels at 43 k-points. Near the edges the fit misses a point that is left out of it by about 2 meV, on average.", "The bands have a gap of 3.45 eV, against a gap of 2.35 eV in r²SCAN with spin–orbit coupling.", "Within 0.3 eV of their bottom, the conduction bands have minima at Γ (one valley) and at the zone-boundary point k = (0, 0, 1) (one valley, 0.09 eV higher). Here k is in the reciprocal axes of the conventional cell. Valleys with a barrier of under 15 meV between them count as one. Where two bands cross, the interpolation can make the crossing look like a valley.", "The sums count the calculated bands' states within 1.2 eV of the band edges, with BoltzTraP2's limit on the Fermi function's argument (fd._FD_XMAX) set to 60. For the second set, our script finds the mean squared velocity at each energy in bins of 0.005 meV, on up to eight randomly shifted k-meshes.", "BoltzTraP2 interpolated the bands from 720 k-points that symmetry leaves distinct, and misses further points near the edges by about 1 meV. The crystal's lattice planes lie up to 10.6 Å apart, so each k-point near a band edge was put on a line of 16 across the zone, at right angles to those planes. As a check, the sums were repeated with lines of half as many, and with a Fourier series that is smoother from one line to the next, each time with other random shifts. That changes the given tables of Seebeck coefficients and conductivities by 4% or less, with a coefficient's size taken as at least 86 μV/K and at most 500. Any that it changes by over 5%, or doesn't give, is null, as is an axis's coefficient wherever its conductivity is. So is any mass or power factor that rests on one, or itself changes by over 10%, or whose best doping isn't settled. The values along an axis are null wherever it conducts under 2% as well as the best, since the fit's errors of a few meV can exceed the bands' own dispersion along it.", "The values without an axis are for grains of all orientations side by side. It can conduct under 5% as well along c as it does at best, so the coefficient there is of little use."]}, "run_times": {"this_property": ["r²SCAN+SOC single point with band energies, 4 runs (12 atoms, 64 k-points): from 11 s (bands at 35 k-points) to 29 s (bands at 41 k-points) on 16 vCPUs, summing to 64 s.", "r²SCAN+SOC single point with band energies (12 atoms, 64 k-points, bands at 6 k-points): 14 s on 4 vCPUs (Intel Xeon).", "Gaussian-process model of a hybrid's correction to the bands, 3 runs: 1 to 2 s each on 4 vCPUs (AMD EPYC), summing to 5 s.", "HSE06+SOC single point with band energies, 2 runs (12 atoms, 25 k-points, light settings): 47 s (bands at 21 k-points) and 57 s (bands at 16 k-points) on 16 vCPUs (AMD EPYC).", "r²SCAN+SOC single point with band energies, 4 runs (12 atoms, 64 k-points): from 1.8 min to 3.7 min (both of those: bands at 131 k-points) on 16 vCPUs (Intel Xeon), summing to 11 min.", "BoltzTraP2, band interpolation and Boltzmann transport, 3 runs (12 atoms, 13 bands): from 18 s to 50 s (both of those: 720 irreducible k-points) on 4 vCPUs, summing to 1.9 min.", "BoltzTraP2, band interpolation and search for valleys (12 atoms, 13 bands, 203 irreducible k-points): 6 s on 4 vCPUs (Intel Xeon).", "Together these used 3.8 vCPU-hours."]}}